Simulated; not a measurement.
{"step": "Ta(CO)4* → Ta(CO)3* + CO*", "face": "Al₃Ta(110)", "about": "Part of a network of reactions for the thermal atomic layer deposition of Al3Ta on itself. The slab was cut from the crystal at rev-vdW-DF2's lattice (a = 3.846, c = 8.550 Å), and is 8.1 Å thick, with its lowest 57% of atoms held and Al outermost. In rev-vdW-DF2 it had the lowest surface energy of 23 endings of 9 low-index faces that aren't polar, each in its smallest cell, at chemical potentials midway between those of the film's equilibria with its two neighbouring solids. In rev-vdW-DF2's tests of this slab with Cl, CO and an adatom, a finer k-mesh than the energies' moved an energy of adsorption by up to 0.01 eV (0.7%), a wider cell (where the site was the same) by 0.01 eV (0.6%), and more held layers by 0.04 eV (2.3%), where the percentages are of those energies' mean size.", "method": "Plane-wave PAW DFT in our DFT code. rev-vdW-DF2 made the structures and vibrations, from starts that learned potentials proposed, and r²SCAN+rVV10, optB88-vdW and RPBE are single points on those structures. optB88-vdW is close kin to rev-vdW-DF2, so their agreement shows little, and RPBE has no dispersion, so it binds large fragments too weakly. A star marks what is adsorbed. Each fragment is alone in its cell on a clean face, where a film that grows is crowded and rough. Energies are electronic, with no zero-point energy unless they say so. The slab is Al66Ta18, with its lowest 48 atoms held, in a cell of 1.40 nm² by 25 Å, with a dipole correction. Its k-mesh is 2×2 shifted for structures and 3×3 for energies, which are extrapolated from a Gaussian smearing of 0.2 eV. Each energy had a search for lower electronic states. rev-vdW-DF2's also tested for a magnet, and the other methods have spin only where it found one. Wavenumbers are with the slab held still, so by the reduced mass the stretch of a bond to one of its atoms is too low, by up to about half where that atom is much the lighter. Reactants and products are each at their lowest found, and apart, from runs that aren't among those timed here. Atoms count as bonded within 1.22 times the sum of their covalent radii plus 0.1 Å, and hollows of different stacking aren't told apart.", "search": "The learned potential PET-MAD began 18 scans and 40 guesses with the bonds half made, and refined the lowest, which it also tried at 24 other places. Another learned potential climbed from 32 copies of the lowest tops. DFT tried 2 of the lowest paths, and a lower one may exist. Moves between sites and conformers are taken to be faster than the step. One calculator jumped between all these structures, which is the likely cause of any warning on its trajectory's energy.", "known_errors": ["Against 15 barriers of small molecules on Ru, Rh, Ir and NiAl, derived from measurements (three are those of functionals that match molecular beams, one of them RPBE), the mean absolute error was 0.41 eV (46% of the mean size) in rev-vdW-DF2, 0.50 (55%) in r²SCAN+rVV10, 0.35 (39%) in optB88-vdW and 0.16 (18%) in RPBE. On average rev-vdW-DF2 put the 7 from the gas 0.56 eV (77%) too low, the 5 splittings on the surface 0.29 eV (31%) too low and the 3 recombinations 0.28 eV (22%) too high. In rev-vdW-DF2, 29 differences between them of over 0.2 eV (0.87 on average) were 58% off, and 86% had the right sign. So rev-vdW-DF2 missed our pass mark (0.2 eV and 25%, with differences under 50% off and 85% right in sign). RPBE met it. Trends between faces are barely tested. No measured case had a halogen, a precursor or a large ligand, or was on Mo or a silicide.", "In all 26 whole reactions that were checked against tabulated enthalpies (of metal halides, carbonyls and RuO₄), all four methods put the way from the gaseous precursor to the film too far uphill, by a mean 1.6 to 1.9 eV a molecule (47% to 57% of the mean size). Their spread doesn't show this error, and how it's shared among the steps is unknown.", "A random 162 steps were searched again on PET-MAD alone, about three times as hard and from another seed. In rev-vdW-DF2 its top was over 0.1 eV lower (about 14% of a typical barrier) in 24, and that much higher in 11. Only 10 of the lower ones were converged saddles that lead to the products, and those were at most 0.5 eV lower.", "As a test of the program alone, VASP made r²SCAN+rVV10 single points on the same structures for 1099 steps of smaller fragments without spin. Its barriers differed from our DFT code's by a mean 0.004 eV (0.6% of their mean size), and by at most 0.03."], "outcome": "The top is a saddle that was converged on DFT's forces, with a negative curvature along its mode. DFT relaxations from its two sides gave the structures before and after it. Those could stop at 0.05 eV/Å, so either may be a shelf and no true minimum.", "top_above_the_reactants_eV": {"rev-vdW-DF2": 0.49, "r²SCAN+rVV10": 0.59, "optB88-vdW": 0.49, "RPBE": 0.38, "range": "0.21 eV, 43% of their mean size (0.10 eV without RPBE)"}, "reaction_energy_eV": {"rev-vdW-DF2": 0.18, "r²SCAN+rVV10": 0.28, "optB88-vdW": 0.18, "RPBE": -0.08, "range": "0.36 eV, 200% of their mean size (0.10 eV without RPBE)", "signs": "differ, but only by RPBE's"}, "rates": {"about": "By transition-state theory, at kT/h over the highest in free energy of the top and the two sides, with no tunnelling, diffusion or count of equivalent paths. Where two fragments meet, a constant is per site, and is to be multiplied by both coverages. The adsorbate's atoms vibrate harmonically on a rigid slab, with imaginary modes and those under 50 cm⁻¹ raised to that, which understates the entropy of what is loosely bound.", "°C": [200, 300, 400], "forward": {"rev-vdW-DF2_zero_point_change_to_the_top_eV": 0.0, "rev-vdW-DF2_prefactor_over_the_top_at_300_°C_per_s": "1.3e+13", "log10_rate_constant_per_s": {"rev-vdW-DF2": [7.9, 8.9, 9.5], "r²SCAN+rVV10": [6.8, 7.9, 8.7], "optB88-vdW": [7.9, 8.8, 9.5], "RPBE": [9.1, 9.8, 10.4], "range": [2.3, 1.9, 1.7], "range_without_RPBE": [1.1, 1.0, 0.8]}}, "backward": {"rev-vdW-DF2_zero_point_change_to_the_top_eV": -0.02, "rev-vdW-DF2_prefactor_over_the_top_at_300_°C_per_s": "1.8e+12", "log10_rate_constant_per_s": {"rev-vdW-DF2": [9.1, 9.7, 10.1], "r²SCAN+rVV10": [9.1, 9.7, 10.1], "optB88-vdW": [9.1, 9.7, 10.1], "RPBE": [7.5, 8.4, 9.0], "range": [1.6, 1.3, 1.1], "range_without_RPBE": [0.0, 0.0, 0.0]}}}, "in_rev-vdW-DF2": {"apart": {"Ta(CO)4*": "Ta to 5 Al and 1 Ta; C to 2 Al and 1 Ta; O to 1 Al", "Ta(CO)3*": "Ta to 5 Al", "CO*": "C to 1 Ta"}, "along_the_path": {"before": {"eV_against_the_top_on_the_structures_mesh": -0.45, "parting_Ta1–C4_Å": 2.09, "bonded": "Ta to 5 Al"}, "top": {"eV_against_the_top_on_the_structures_mesh": 0.0, "parting_Ta1–C4_Å": 2.32, "bonded": "Ta to 5 Al and 1 Ta; C to 1 Ta"}, "after": {"eV_against_the_top_on_the_structures_mesh": -0.35, "parting_Ta1–C4_Å": 3.33, "bonded": "Ta to 5 Al and 1 Ta; C to 1 Ta"}}, "at_the_top": {"bonds_to_the_slab_Å": {"Ta1–Al(s)": [2.65, 2.8, 2.8, 2.92, 2.92], "Ta1–Ta(s)": [3.48], "C4–Ta(s)": [2.44]}, "own_bonds_Å": {"Ta1–C2": 2.09, "C2–O3": 1.16, "Ta1–C4": 2.32, "C4–O5": 1.2, "Ta1–C6": 2.07, "C6–O7": 1.16, "Ta1–C8": 2.07, "C8–O9": 1.16}, "bader_charge_e": -1.11, "bader_charges_e": {"Ta1": 0.88, "C2": 0.7, "O3": -1.12, "C4": 0.43, "O5": -1.14, "C6": 0.68, "O7": -1.11, "C8": 0.68, "O9": -1.11}, "work_function_eV": {"clean": 4.01, "with_it": 4.96}, "d_band_centre_of_the_bonded_atoms_when_clean_eV": 0.47, "largest_move_of_a_slab_atom_Å": 0.28, "wavenumbers_cm-1": "131i 35 49 52 73 75 87 94 102 117 140 249 296 389 392 401 422 425 434 441 483 489 499 1662 1905 1914 1953", "structure_Å": "Ta1 0.00 0.00 1.31; C2 -1.77 0.00 2.41; O3 -2.71 0.00 3.09; C4 2.32 0.00 1.31; O5 3.16 0.00 2.16; C6 0.52 -1.47 2.67; O7 0.81 -2.27 3.46; C8 0.52 1.47 2.67; O9 0.82 2.26 3.47; Ta(s) 2.48 0.00 -1.13; Al(s) -0.25 0.00 -1.33; Al(s) 1.10 2.26 0.06; Al(s) -1.58 -2.14 0.09; Al(s) -1.58 2.14 0.09; Al(s) 1.10 -2.26 0.06"}}, "run_times": ["a search for a fragment's poses with the learned potential PET-MAD (93 atoms): 866 s on 16 vCPUs (AMD EPYC).", "a search for a step's saddles with the learned potential PET-MAD (93 atoms): 1,130 s on 16 vCPUs (AMD EPYC).", "rev-vdW-DF2 search for a saddle and its ends in our DFT code, with the learned potential PET-MAD choosing the steps (93 atoms): 2,120 s on 16 vCPUs (Intel Xeon).", "rev-vdW-DF2 relaxation of a slab in our DFT code (84 atoms): 35 s on 16 vCPUs (AMD EPYC).", "rev-vdW-DF2 single point on a slab in our DFT code, with a search for lower electronic states, 3 runs (84 to 93 atoms): 18 to 683 s each on 16 vCPUs (AMD EPYC, Intel Xeon).", "r²SCAN+rVV10 single point on a slab in our DFT code, with a search for lower electronic states, 2 runs (84 to 93 atoms): 126 to 169 s each on 16 vCPUs (AMD EPYC).", "optB88-vdW single point on a slab in our DFT code, with a search for lower electronic states, 2 runs (84 to 93 atoms): 29 to 169 s each on 16 vCPUs (AMD EPYC, Intel Xeon).", "RPBE single point on a slab in our DFT code, with a search for lower electronic states, 2 runs (84 to 93 atoms): 28 to 52 s each on 16 vCPUs (AMD EPYC).", "searches for saddles and their ends with a learned potential, and not DFT (93 atoms): 55 s on one shared H100.", "rev-vdW-DF2 force constants of an adsorbate by finite differences in our DFT code, 2 runs (93 atoms): 338 to 419 s each on 16 vCPUs (AMD EPYC)."]}